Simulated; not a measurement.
{"formula": "Sr2AgIn3", "space_group": "Cm", "property": "electron–phonon coupling and superconductivity", "method": {"name": "Harmonic phonons and their coupling to the electrons by linear response in r²SCAN, without spin–orbit coupling, and then the isotropic Eliashberg equations, with an assumed μ* of 0.13, the conventional value (arXiv:cond-mat/9604124), which we take at the phonons' root mean square energy", "program": "dft", "known_error": "In our tests on 39 superconductors it gave 0.3 to 5.5 times the measured transition temperature, and typically 1.3 times, on 20 its λ was typically 1.5 times the value inferred from experiment, and a few metals that hardly superconduct, or don't, got transitions of up to 12 K."}, "notes": ["The mesh of phonons stands for a supercell 12 Å wide. The electrons' smearing of 0.4 eV, with which the phonons were calculated, can hide a weak charge-density wave. For the sums over the Fermi surface, the phonons and their coupling were interpolated onto a much denser mesh.", "A transition temperature of zero means that none was found down to 0.1 K.", "Our own script gets the gap at 0 K, which is Δ and not 2Δ, from the isotropic transition by Mitrović's fit, the coherence length from that gap, and the penetration depth from λ and the plasma energy, as means over directions for a crystal without defects."], "caution": "Some of these results are doubtful; see the notes after them.", "structure": {"cell": {"a": 11.721, "b": 4.943, "c": 8.017, "beta": 132.19}, "sites": [["Sr", "2a", 0, 0, 0], ["Sr", "2a", 0.0885, 0, 0.5923], ["Ag", "2a", 0.3786, 0, 0.5782], ["In", "2a", 0.3838, 0, 0.1954], ["In", "2a", 0.6992, 0, 1.0032], ["In", "2a", 0.7161, 0, 0.4092]], "relaxed_in": "r²SCAN", "starting_structure": "a calculated one from the Alexandria database"}, "values": {"electron_phonon_coupling_lambda": 0.43, "lambda_by_the_element_that_moves": {"Sr": 0.12, "Ag": 0.08, "In": 0.22}, "three_lowest_branches_share_of_lambda_percent": 40, "most_strongly_coupled_share_of_the_zone_that_gives_half_of_lambda_percent": 46, "superconducting_temperature_K": 0.24, "superconducting_temperature_at_other_mu_star_K": {"0.10": 0.52, "0.16": 0}, "superconducting_temperature_anisotropic_K": 0.27, "superconducting_temperature_by_mcmillans_formula_K": 0.28, "superconducting_temperature_by_allen_and_dynes_formula_K": 0.28, "superconducting_gap_meV": 0.037, "london_penetration_depth_nm": 68, "coherence_length_nm": 2000, "sommerfeld_coefficient_with_phonon_enhancement_mJ_per_K2_per_mol_of_formula_units": 11, "states_of_both_spins_at_fermi_level_per_eV_per_atom": 0.52, "plasma_energy_eV": 3.4, "root_mean_square_fermi_speed_1e6_m_per_s": 0.5, "coupling_weighted_logarithmic_mean_phonon_energy_meV": 8.4, "coupling_weighted_root_mean_square_phonon_energy_meV": 10, "lambda_times_mean_square_phonon_energy_meV2": 43, "phonon_energy_below_which_half_of_lambda_lies_meV": 8.2, "highest_phonon_energy_meV": 19}, "ground_state": {"method": "r²SCAN", "program": "dft", "energy_above_hull_meV_per_atom": 9, "magnetic_order": "none"}, "notes_on_the_results": {"notes": ["The anisotropic transition temperature is from equations that let the gap vary over the Fermi surface, and follow the density of states away from the Fermi level. At a quarter of that temperature, the middle 90% of the states at the Fermi level have gaps of 0.034 to 0.048 meV, a spread of 33% of their mean. With a transition under 1 K, that spread is unsure, and isn't among the values.", "With an eighth of the points on the mesh for the Fermi surface, λ comes out within 1%, and the transition within 0.1 K. The full mesh's density of states is within 3% of the converged one. The phonons' own mesh wasn't refined. At q = (0, 0, 0.5), q = (0.5, 0.5, 0), q = (0.5, 0.5, −0.5), q = (0.5, 0.5, −1) and q = (1, 0, 0) in the reciprocal axes of the cell that is given, where a distortion would double the primitive cell, the phonons are merely interpolated, so an instability there could be missed."]}, "run_times": {"this_property": ["r²SCAN single point, 2 runs (6 atoms): 12 s (60 k-points) and 38 s (540 k-points) on 4 vCPUs (Intel Xeon).", "r²SCAN relaxation (6 atoms, 256 k-points, 2 steps): 14 s on 16 vCPUs (Intel Xeon).", "r²SCAN DFPT electron–phonon coupling with its ground state, Boltzmann resistivity and Eliashberg equations (6 atoms, 324 k-points, 12-point q-mesh, 6,144-point fine k- and q-mesh): 36 min on 60 vCPUs (AMD EPYC).", "Together these used 36 vCPU-hours."]}}